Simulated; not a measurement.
{"formula": "Ba2Pt4GaSn3", "space_group": "P-4m2", "property": "Mössbauer parameters", "of": {"nucleus": "119Sn"}, "method": {"name": "r²SCAN", "program": "dft", "known_error": "In our tests its isomer shifts missed 27 measured ones by 0.12 mm/s on average, and its splittings were typically a quarter off, and too large for tin(II)."}, "notes": ["The parameters are for atoms at rest. Velocities are for the γ ray of 23.87 keV. The splitting has the sign of eQVzz, for the excited level's tabulated quadrupole moment Q of −132 mb (Stone, IAEA, INDC(NDS)-0833, 2021). A site's number counts its element's sites in the structure's order.", "The isomer shift is against CaSnO₃ or SnO₂, from the density at the nucleus by a straight line that is fitted to the measured shifts of 27 sites. How well it ranks similar crystals hasn't been tested.", "Spin–orbit coupling is left out, which can move the gradients at and beside Pt and Sn. In our tests it moved some heavy elements' by next to nothing, and Bi's in Bi₂Se₃ by over half."], "structure": {"cell": {"a": 4.717, "c": 10.6}, "sites": [["Ba", "2g", 0, 0.5, 0.2511], ["Pt", "1a", 0, 0, 0], ["Pt", "1b", 0.5, 0.5, 0], ["Pt", "2g", 0, 0.5, 0.6192], ["Ga", "1c", 0.5, 0.5, 0.5], ["Sn", "1d", 0, 0, 0.5], ["Sn", "2g", 0, 0.5, 0.8767]], "relaxed_in": "r²SCAN", "starting_structure": "a calculated one from the Alexandria database"}, "values": {"sites": {"Sn1": {"isomer_shift_mm_per_s": 1.79, "quadrupole_splitting_mm_per_s": 0.56, "Vzz_1e21_V_per_m2": -6.8, "asymmetry": 0, "Vzz_axis": "along c"}, "Sn2": {"isomer_shift_mm_per_s": 1.79, "quadrupole_splitting_mm_per_s": 0.16, "Vzz_1e21_V_per_m2": -1.88, "asymmetry": 0.13, "Vzz_axis": "along c (towards a neighbouring Pt)"}}, "mean_isomer_shift_mm_per_s": 1.79}, "ground_state": {"method": "r²SCAN", "program": "dft", "energy_above_hull_meV_per_atom": 39, "magnetic_order": "none"}, "notes_on_the_results": {"notes": ["By Löwdin's projections, Sn1's valence shell holds 1.35 s and 2.64 p electrons, of which the p orbital along the axis of Vzz holds 0.95 electrons, and the two across it 0.84 each on average; Sn2's valence shell holds 1.41 s and 2.69 p electrons, of which the p orbital along the axis of Vzz holds 0.91 electrons, and the two across it 0.89 each on average. These counts move charge from anions to cations, so they compare only between sites with like neighbours, and to about 0.03 electron. In our tests an imbalance of under 0.2 electron followed the gradient poorly. In a few test crystals an s electron was worth about +3.6 mm/s of shift, and a p electron −0.4."]}, "run_times": {"this_property": ["r²SCAN single point with electric field gradients (10 atoms, 1,620 k-points): 32 s on 16 vCPUs (AMD EPYC).", "r²SCAN single point with electric field gradients (10 atoms, 768 k-points): 63 s on 4 vCPUs (AMD EPYC).", "r²SCAN single point (10 atoms, 384 k-points): 56 s on 4 vCPUs (AMD EPYC).", "Together these used 16 vCPU-minutes."]}}